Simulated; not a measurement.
{"series": "BH2Cl*, on the clean faces of conductors", "what_changes": "the face", "about": "These values are gathered from the members' own records, and the series may have further members that aren't given here. A pair of members is compared in the methods that have both. The methods disagree on it if two put it in opposite orders, each by more than any stated margin, and it's otherwise too close to tell if one is within that margin. Signs are counted likewise. A percentage is null where the mean size is within the margin. Agreement between methods doesn't show that they're right.", "quantities": [{"quantity": "the energy of BH2Cl(g) → BH2Cl*, in eV", "methods_and_checks": ["Plane-wave PAW DFT. rev-vdW-DF2 made the structures and vibrations, from starts that learned potentials proposed, and r²SCAN+rVV10, optB88-vdW and RPBE are single points on those structures. optB88-vdW is close kin to rev-vdW-DF2, so their agreement shows little, and RPBE has no dispersion, so it binds large fragments too weakly. A star marks what is adsorbed. Each fragment is alone in its cell on a clean face, where a film that grows is crowded and rough. Energies are electronic, with no zero-point energy unless they say so. Against 9 binding energies of H, O and small molecules on Ru, Rh and Ir, derived from measurements, the mean absolute error was 0.33 eV (29% of the mean size) in rev-vdW-DF2, 0.49 (43%) in r²SCAN+rVV10, 0.33 (29%) in optB88-vdW and 0.29 (25%) in RPBE. In rev-vdW-DF2, all of them were too strong. RPBE's error is mostly that of NH₃ and two alkanes, which it binds too weakly or not at all. In rev-vdW-DF2, 7 differences between them of over 0.2 eV (0.61 on average) were 25% off, and 100% had the right sign. So rev-vdW-DF2 missed our pass mark (0.2 eV and 25%, with differences under 50% off and 85% right in sign). Trends between faces are barely tested. No measured case had a halogen, a precursor or a large ligand, or was on Mo or a compound."], "members": [{"member": "Co(0001)", "rev-vdW-DF2": -2.02, "r²SCAN+rVV10": -2.19, "optB88-vdW": -1.86, "RPBE": -1.12}, {"member": "Cu(111)", "rev-vdW-DF2": -1.01, "r²SCAN+rVV10": -1.39, "optB88-vdW": -0.91, "RPBE": -0.25}, {"member": "Ir(111)", "rev-vdW-DF2": -2.07, "r²SCAN+rVV10": -2.43, "optB88-vdW": -1.91, "RPBE": -1.23}, {"member": "Mo(110)", "rev-vdW-DF2": -2.73, "r²SCAN+rVV10": -2.97, "optB88-vdW": -2.6, "RPBE": -1.98}, {"member": "Mo(111)", "note": "In DFT 1 of its 4 starts didn't stay whole, and the lowest of those became BH2* + Cl*, so this minimum may be a high and short-lived one, whose energy is no guide to how strongly the face binds it.", "rev-vdW-DF2": -2.55, "r²SCAN+rVV10": -2.81, "optB88-vdW": -2.5, "RPBE": -1.86}, {"member": "Mo(321)", "note": "In DFT 2 of its 5 starts didn't stay whole, and the lowest of those became BH2* + Cl*, so this minimum may be a high and short-lived one, whose energy is no guide to how strongly the face binds it.", "rev-vdW-DF2": -2.67, "r²SCAN+rVV10": -2.96, "optB88-vdW": -2.54, "RPBE": -2.0}, {"member": "Ni(111)", "rev-vdW-DF2": -1.9, "r²SCAN+rVV10": -2.26, "optB88-vdW": -1.76, "RPBE": -1.05}, {"member": "Rh(100)", "note": "In DFT 2 of its 3 starts didn't stay whole, and the lowest of those became BCl* + 2 H*, so this minimum may be a high and short-lived one, whose energy is no guide to how strongly the face binds it.", "rev-vdW-DF2": -2.19, "r²SCAN+rVV10": -2.54, "optB88-vdW": -2.07, "RPBE": -1.29}, {"member": "Rh(111)", "note": "In DFT 4 of its 5 starts didn't stay whole, and the lowest of those became BCl* + 2 H*, so this minimum may be a high and short-lived one, whose energy is no guide to how strongly the face binds it.", "rev-vdW-DF2": -2.28, "r²SCAN+rVV10": -2.69, "optB88-vdW": -2.07, "RPBE": -1.44}, {"member": "Rh(211)", "rev-vdW-DF2": -2.53, "r²SCAN+rVV10": -2.92, "optB88-vdW": -2.32, "RPBE": -1.6}, {"member": "Ru(0001)", "rev-vdW-DF2": -2.64, "r²SCAN+rVV10": -3.02, "optB88-vdW": -2.43, "RPBE": -1.78}, {"member": "W(110)", "rev-vdW-DF2": -2.87, "r²SCAN+rVV10": -3.21, "optB88-vdW": -2.7, "RPBE": -2.13}], "agreement": {"margin": 0.05, "all methods but RPBE": {"on_each_member's_sign": {"agree": 12, "disagree": 0}, "on_each_pair's_order": {"agree": 55, "disagree": 4, "too_close_to_tell": 7}}, "all methods": {"on_each_member's_sign": {"agree": 12, "disagree": 0}, "on_each_pair's_order": {"agree": 55, "disagree": 4, "too_close_to_tell": 7}}, "r²SCAN+rVV10 against rev-vdW-DF2": {"on_each_member's_sign": {"agree": 12, "disagree": 0}, "on_each_pair's_order": {"agree": 58, "disagree": 1, "too_close_to_tell": 7}, "mean_difference": -0.328, "mean_absolute_difference_as_percent_of_the_mean_size": 14.3, "mean_absolute_difference_in_changes_between_members_as_percent_of_their_mean_size": 14.6}, "optB88-vdW against rev-vdW-DF2": {"on_each_member's_sign": {"agree": 12, "disagree": 0}, "on_each_pair's_order": {"agree": 60, "disagree": 1, "too_close_to_tell": 5}, "mean_difference": 0.149, "mean_absolute_difference_as_percent_of_the_mean_size": 6.5, "mean_absolute_difference_in_changes_between_members_as_percent_of_their_mean_size": 10.1}, "RPBE against rev-vdW-DF2": {"on_each_member's_sign": {"agree": 12, "disagree": 0}, "on_each_pair's_order": {"agree": 61, "disagree": 1, "too_close_to_tell": 4}, "mean_difference": 0.811, "mean_absolute_difference_as_percent_of_the_mean_size": 35.4, "mean_absolute_difference_in_changes_between_members_as_percent_of_their_mean_size": 18.2}}}]}